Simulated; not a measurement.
{"formula": "MnSiO3", "space_group": "P2_1/c", "property": "the elastic constants, and the bulk, shear and Young's moduli", "method": {"name": "small strains, starting from the crystal as relaxed in r²SCAN", "program": "our DFT code", "run_in": "r²SCAN", "as_run": ["Our DFT code strained the relaxed crystal, in r²SCAN."], "by_quantity": ["bulk modulus: r²SCAN, Hill's mean"], "in_general": "The cell is strained slightly along each independent direction, its atoms are relaxed, and the elastic constants are read from the stresses, in the ground state's own method and magnetic order. The moduli are Hill's means for a dense polycrystal at 0 K. They say how a perfect crystal gives at first, and nothing of when it yields or breaks. Our DFT code, VASP or ABINIT gives the forces and stresses, and our own scripts fit the constants to them. Outside our DFT code they also relax the atoms, and they correct VASP's stress for its cutoff."}, "notes": ["Our DFT code strained the relaxed crystal, in r²SCAN."], "values": {"bulk_modulus_in_GPa": 94, "shear_modulus_in_GPa": 47, "Young's_modulus_in_GPa": 121}, "structure": {"cell": {"a": 9.537, "b": 9.301, "c": 5.34, "beta": 102.33}, "sites": [["Mn", "4e", 0.2499, 0.0004, 0.4987], ["Mn", "4e", 0.2499, 0.6449, 0.4991], ["Si", "4e", 0.0497, 0.1656, 0.783], ["Si", "4e", 0.4508, 0.1654, 0.2196], ["O", "4e", 0.1032, 0.2271, 0.0761], ["O", "4e", 0.1249, 0.6632, 0.7826], ["O", "4e", 0.1255, 0.0131, 0.7599], ["O", "4e", 0.3747, 0.6633, 0.2152], ["O", "4e", 0.3754, 0.0122, 0.2388], ["O", "4e", 0.3966, 0.2702, 0.429]], "relaxed_in": "r²SCAN", "starting_structure": "a measured one from the Crystallography Open Database"}, "notes_on_the_results": {"notes": ["Elastic constants in GPa (atoms relaxed under strains of about 1%, x along a and y in the plane of a and b): C₁₁ = 193, C₁₂ = 87.5, C₁₃ = 88.2, C₂₂ = 122, C₂₃ = 61.8, C₃₃ = 159, C₄₄ = 55.3, C₅₅ = 66.6, C₆₆ = 53.4, C₁₅ = −28.7, C₂₅ = −17.7, C₃₅ = −52.6, C₄₆ = −7.2.", "A polycrystal, by Hill's mean: bulk modulus 93.6 GPa, shear modulus 47.2 GPa, Young's modulus 121 GPa, Poisson's ratio 0.28."]}, "run_times": {"this_calculation": ["Our DFT code, r²SCAN relaxation in a fixed cell for the elastic constants, 9 runs (40 atoms, 54 k-points, spin-polarised): from 44 s (2 steps) to 4.9 min (6 steps) on 16 vCPUs, summing to 24 min."]}}